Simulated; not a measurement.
{"formula": "CdCl2", "space_group": "R-3m", "property": "relaxed structure and ground state", "method": {"name": "vdW-DF-cx", "program": "VASP 6.6.1", "in_general": "The crystal is relaxed with density functional theory in VASP, a plane-wave PAW code, using vdW-DF-cx, a nonlocal van der Waals functional, with spin. DFT starts from a learned potential's guess (PET-MAD or PET-OMat) where that lies near the starting structure, and from the starting structure too where the guess goes far. A few collinear magnetic orders are tried wherever a moment survives, and the relaxation keeps the starting symmetry unless such an order lowers it. All this is at 0 K, for perfectly ordered crystals, without zero-point energy, spin–orbit coupling or a Hubbard U. VASP gives the energies, forces and stresses, and our own optimiser moves the atoms and the cell, with the stress corrected for the finite cutoff."}, "values": {"volume_Å3_per_atom": 25.09, "density_g_per_cm3": 4.04, "formation_energy_eV_per_atom": -1.231, "band_gap_eV": 3.54, "least_direct_gap_eV": 3.68, "magnetic_order": "none"}, "structure": {"cell": {"a": 3.822, "c": 17.851}, "sites": [["Cd", "3a", 0, 0, 0], ["Cl", "6c", 0, 0, 0.2524]], "relaxed_in": "vdW-DF-cx", "starting_structure": "a measured one from the Crystallography Open Database", "before_relaxation": {"space_group": "R-3m", "cell": {"a": 3.853, "c": 17.458}, "sites": [["Cd", "3a", 0, 0, 0], ["Cl", "6c", 0, 0, 0.25]]}}, "measured": ["Measured at an unlisted temperature: a = 3.853 Å and c = 17.458 Å (Zeitschrift für Kristallographie 74, 546, 1930; COD 1011332). Cells that old were often given in kX units, and so may be 0.2% too short. The relaxed volume is 0.6% larger. In the measured cell, the relaxed fractional coordinates put every atom within 0.05 Å of its measured place."], "notes_on_the_results": {"notes": ["Relaxed CdCl₂: space group R-3m, 3 atoms in the primitive cell, 25.09 Å³ per atom, 4.04 g/cm³", "Neighbours: Cd has 6 Cl at 2.64 Å [CdCl₆ octahedron]. Cl has 3 Cd at 2.64 Å. The shortest Cd–Cd distance is 3.82 Å.", "The strongest bonds, judged by their lengths, form layers, and the shortest contact between those is Cl–Cl at 3.77 Å.", "Formation energy: −1.231 eV per atom, from hcp Cd (space group P6_3/mmc) and Cl₂ molecules.", "Magnetism: no moments survive from a start with parallel spins.", "Band gap (vdW-DF-cx): 3.54 eV, indirect, from the zone-boundary point k = (0, 0.5, 1) to Γ. The least direct gap is 3.68 eV, at Γ. Here k is in the reciprocal axes of the conventional cell."]}, "run_times": {"this_calculation": ["VASP, vdW-DF-cx single point (3 atoms, 64 k-points, spin-polarised, light settings): 19 s on 16 vCPUs (Intel Xeon).", "The learned potential PET-OMat, finite-difference Hessian to precondition DFT's relaxation, 2 runs (3 atoms): 8 s each on 4 vCPUs (Intel Xeon).", "VASP, vdW-DF-cx relaxation, 2 runs (3 atoms): 51 s (256 k-points, 3 steps) and 67 s (64 k-points, 4 steps) on 16 vCPUs.", "VASP, vdW-DF-cx single point with band energies (3 atoms, 108 k-points, bands at 122 k-points): 32 s on 16 vCPUs (AMD EPYC).", "Together these used 46 vCPU-minutes."]}}